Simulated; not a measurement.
{"step": "Al(CH3)ClI* → Al(CH3)Cl* + I*", "face": "Al₃Ta(110)", "about": "Part of a network of reactions for the thermal atomic layer deposition of Al3Ta on itself. The slab was cut from the crystal at rev-vdW-DF2's lattice (a = 3.846, c = 8.550 Å), and is 8.1 Å thick, with its lowest 57% of atoms held and Al outermost. In rev-vdW-DF2 it had the lowest surface energy of 23 endings of 9 low-index faces that aren't polar, each in its smallest cell, at chemical potentials midway between those of the film's equilibria with its two neighbouring solids. In rev-vdW-DF2's tests of this slab with Cl, CO and an adatom, a finer k-mesh than the energies' moved an energy of adsorption by up to 0.01 eV (0.7%), a wider cell (where the site was the same) by 0.01 eV (0.6%), and more held layers by 0.04 eV (2.3%), where the percentages are of those energies' mean size.", "method": "Plane-wave PAW DFT in our DFT code. rev-vdW-DF2 made the structures and vibrations, from starts that learned potentials proposed, and r²SCAN+rVV10, optB88-vdW and RPBE are single points on those structures. optB88-vdW is close kin to rev-vdW-DF2, so their agreement shows little, and RPBE has no dispersion, so it binds large fragments too weakly. A star marks what is adsorbed. Each fragment is alone in its cell on a clean face, where a film that grows is crowded and rough. Energies are electronic, with no zero-point energy unless they say so. The slab is Al66Ta18, with its lowest 48 atoms held, in a cell of 1.40 nm² by 27.5 Å, with a dipole correction. Its k-mesh is 2×2 shifted for structures and 3×3 for energies, which are extrapolated from a Gaussian smearing of 0.2 eV. Each energy had a search for lower electronic states. rev-vdW-DF2's also tested for a magnet, and the other methods have spin only where it found one. Wavenumbers are with the slab held still, so by the reduced mass the stretch of a bond to one of its atoms is too low, by up to about half where that atom is much the lighter. Reactants and products are each at their lowest found, and apart, from runs that aren't among those timed here. Free molecules and solids were relaxed in rev-vdW-DF2 too, in cells and meshes of their own, and each method has one cutoff for them and the slab. Atoms count as bonded within 1.22 times the sum of their covalent radii plus 0.1 Å, and hollows of different stacking aren't told apart.", "search": "The learned potential PET-MAD began 18 scans and 40 guesses with the bonds half made, and refined the lowest, which it also tried at 24 other places. Another learned potential climbed from 32 copies of the lowest tops. DFT tried 2 of the lowest paths, and a lower one may exist. Moves between sites and conformers are taken to be faster than the step. One calculator jumped between all these structures, which is the likely cause of any warning on its trajectory's energy.", "known_errors": ["Against 15 barriers of small molecules on Ru, Rh, Ir and NiAl, derived from measurements (three are those of functionals that match molecular beams, one of them RPBE), the mean absolute error was 0.41 eV (46% of the mean size) in rev-vdW-DF2, 0.50 (55%) in r²SCAN+rVV10, 0.35 (39%) in optB88-vdW and 0.16 (18%) in RPBE. On average rev-vdW-DF2 put the 7 from the gas 0.56 eV (77%) too low, the 5 splittings on the surface 0.29 eV (31%) too low and the 3 recombinations 0.28 eV (22%) too high. In rev-vdW-DF2, 29 differences between them of over 0.2 eV (0.87 on average) were 58% off, and 86% had the right sign. So rev-vdW-DF2 missed our pass mark (0.2 eV and 25%, with differences under 50% off and 85% right in sign). RPBE met it. Trends between faces are barely tested. No measured case had a halogen, a precursor or a large ligand, or was on Mo or a silicide.", "In all 26 whole reactions that were checked against tabulated enthalpies (of metal halides, carbonyls and RuO₄), all four methods put the way from the gaseous precursor to the film too far uphill, by a mean 1.6 to 1.9 eV a molecule (47% to 57% of the mean size). Their spread doesn't show this error, and how it's shared among the steps is unknown.", "A random 162 steps were searched again on PET-MAD alone, about three times as hard and from another seed. In rev-vdW-DF2 its top was over 0.1 eV lower (about 14% of a typical barrier) in 24, and that much higher in 11. Only 10 of the lower ones were converged saddles that lead to the products, and those were at most 0.5 eV lower.", "As a test of the program alone, VASP made r²SCAN+rVV10 single points on the same structures for 1099 steps of smaller fragments without spin. Its barriers differed from our DFT code's by a mean 0.004 eV (0.6% of their mean size), and by at most 0.03."], "outcome": "The top is a saddle that was converged on DFT's forces, with a negative curvature along its mode. DFT relaxations from its two sides gave the structures before and after it. Those could stop at 0.05 eV/Å, so either may be a shelf and no true minimum.", "top_above_the_reactants_eV": {"rev-vdW-DF2": 0.35, "r²SCAN+rVV10": 0.4, "optB88-vdW": 0.33, "RPBE": 0.27, "range": "0.13 eV, 39% of their mean size (0.07 eV without RPBE)"}, "top_above_the_free_molecule_eV": {"rev-vdW-DF2": -1.76, "r²SCAN+rVV10": -1.83, "optB88-vdW": -1.76, "RPBE": -0.91, "range": "0.92 eV, 59% of their mean size (0.07 eV without RPBE)", "signs": "agree"}, "reaction_energy_eV": {"rev-vdW-DF2": 0.29, "r²SCAN+rVV10": 0.34, "optB88-vdW": 0.3, "RPBE": 0.18, "range": "0.16 eV, 58% of their mean size (0.05 eV without RPBE)", "signs": "agree"}, "rates": {"about": "By transition-state theory, at kT/h over the highest in free energy of the top and the two sides, with no tunnelling, diffusion or count of equivalent paths. Where two fragments meet, a constant is per site, and is to be multiplied by both coverages. The adsorbate's atoms vibrate harmonically on a rigid slab, with imaginary modes and those under 50 cm⁻¹ raised to that, which understates the entropy of what is loosely bound.", "°C": [200, 300, 400], "forward": {"rev-vdW-DF2_zero_point_change_to_the_top_eV": -0.01, "rev-vdW-DF2_prefactor_over_the_top_at_300_°C_per_s": "3.5e+12", "log10_rate_constant_per_s": {"rev-vdW-DF2": [8.9, 9.5, 10.0], "r²SCAN+rVV10": [8.3, 9.1, 9.6], "optB88-vdW": [9.1, 9.7, 10.2], "RPBE": [9.7, 10.2, 10.6], "range": [1.4, 1.1, 1.0], "range_without_RPBE": [0.8, 0.6, 0.6]}}, "backward": {"rev-vdW-DF2_zero_point_change_to_the_top_eV": 0.0, "rev-vdW-DF2_prefactor_over_the_top_at_300_°C_per_s": "9.5e+11", "log10_rate_constant_per_s": {"rev-vdW-DF2": [11.4, 11.5, 11.5], "r²SCAN+rVV10": [11.3, 11.4, 11.5], "optB88-vdW": [11.7, 11.7, 11.8], "RPBE": [11.0, 11.2, 11.3], "range": [0.7, 0.5, 0.5], "range_without_RPBE": [0.4, 0.3, 0.3]}}, "from_the_gas": {"about": "Of an ideal gas that is trapped at every collision, and then either leaves or takes this step, on 15 sites a nm².", "collisions_per_site_and_s_at_10_Pa": [5600.0, 5100.0, 4700.0], "log10_chance_per_collision": {"rev-vdW-DF2": [0.0, 0.0, 0.0], "r²SCAN+rVV10": [0.0, 0.0, 0.0], "optB88-vdW": [0.0, 0.0, 0.0], "RPBE": [0.0, 0.0, 0.0], "range": [0.0, 0.0, 0.0], "range_without_RPBE": [0.0, 0.0, 0.0]}}}, "in_rev-vdW-DF2": {"apart": {"Al(CH3)ClI*": "Al to 4 Al and 1 Ta; Cl to 1 Al; I to 1 Al", "Al(CH3)Cl*": "Al to 4 Al and 1 Ta; Cl to 1 Al", "I*": "I to 2 Al"}, "along_the_path": {"before": {"eV_against_the_top_on_the_structures_mesh": -0.2, "parting_Al1–I7_Å": 2.92, "bonded": "Al to 4 Al and 1 Ta; Cl to 1 Al; I to 2 Al"}, "top": {"eV_against_the_top_on_the_structures_mesh": 0.0, "parting_Al1–I7_Å": 4.71, "bonded": "Al to 4 Al and 1 Ta; Cl to 1 Al; I to 1 Al"}, "after": {"eV_against_the_top_on_the_structures_mesh": -0.11, "parting_Al1–I7_Å": 5.84, "bonded": "Al to 4 Al and 1 Ta; Cl to 1 Al; I to 2 Al"}}, "at_the_top": {"bonds_to_the_slab_Å": {"Al1–Ta(s)": [2.69], "Al1–Al(s)": [2.93, 2.96, 3.01, 3.08], "Cl6–Al(s)": [2.38], "I7–Al(s)": [2.61]}, "own_bonds_Å": {"Al1–C2": 1.96, "C2–H3": 1.1, "C2–H4": 1.1, "C2–H5": 1.1, "Al1–Cl6": 2.35}, "bader_charge_e": -0.98, "bader_charges_e": {"Al1": 1.31, "C2": -0.73, "H3": -0.01, "H4": 0.01, "H5": 0.03, "Cl6": -0.87, "I7": -0.71}, "work_function_eV": {"clean": 4.01, "with_it": 4.54}, "d_band_centre_of_the_bonded_atoms_when_clean_eV": 0.47, "largest_move_of_a_slab_atom_Å": 0.2, "wavenumbers_cm-1": "14i 25 50 60 79 96 117 136 159 179 217 302 615 625 653 1176 1383 1386 2920 2996 3007", "structure_Å": "Al1 0.00 0.00 1.48; C2 -0.84 0.72 3.10; H3 -1.68 1.40 2.89; H4 -0.10 1.28 3.69; H5 -1.22 -0.10 3.72; Cl6 1.45 -1.60 2.41; I7 -4.01 -2.09 2.81; Ta(s) 0.11 0.06 -1.21; Al(s) -1.27 2.26 -0.05; Al(s) 1.55 -2.11 0.09; Al(s) 1.51 2.25 0.00; Al(s) -1.27 -2.13 -0.08; Al(s) -3.95 -2.07 0.20"}}, "notes": ["No barrier was sought between the gas and its adsorbed state."], "run_times": ["a search for a fragment's poses with the learned potential PET-MAD (91 atoms): 751 s on 16 vCPUs (Intel Xeon).", "a search for a step's saddles with the learned potential PET-MAD (91 atoms): 1,640 s on 16 vCPUs (AMD EPYC).", "rev-vdW-DF2 search for a saddle and its ends in our DFT code, with the learned potential PET-MAD choosing the steps, 2 runs (91 atoms): 379 to 452 s each on 16 vCPUs (AMD EPYC).", "rev-vdW-DF2 relaxation of a slab in our DFT code (84 atoms): 35 s on 16 vCPUs (AMD EPYC).", "rev-vdW-DF2 single point on a slab in our DFT code, with a search for lower electronic states, 3 runs (84 to 91 atoms): 17 to 1,135 s each on 16 vCPUs (AMD EPYC, Intel Xeon).", "r²SCAN+rVV10 single point on a slab in our DFT code, with a search for lower electronic states, 2 runs (84 to 91 atoms): 101 to 151 s each on 16 vCPUs (AMD EPYC).", "optB88-vdW single point on a slab in our DFT code, with a search for lower electronic states, 2 runs (84 to 91 atoms): 38 to 202 s each on 16 vCPUs (AMD EPYC, Intel Xeon).", "RPBE single point on a slab in our DFT code, with a search for lower electronic states, 2 runs (84 to 91 atoms): 43 to 64 s each on 16 vCPUs (AMD EPYC, Intel Xeon).", "searches for saddles and their ends with a learned potential, and not DFT (91 atoms): 18 s on one shared H100.", "rev-vdW-DF2 force constants of an adsorbate by finite differences in our DFT code, 2 runs (91 atoms): 303 to 561 s each on 16 vCPUs (AMD EPYC, Intel Xeon)."]}